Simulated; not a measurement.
{"formula": "Zr3Pd2PtGa3", "space_group": "P-6", "property": "optical response and colour of a metal", "method": {"name": "r²SCAN", "program": "dft", "known_error": "In our tests on 21 metals, its reflectance near 633 nm missed the measured one by 4 percentage points in the median, but by 19 to 28 in copper, TiN and AuAl₂, and in an earlier test by 38 in VN."}, "notes": ["The spectrum is that of independent particles, without local fields or spin–orbit coupling. The free electrons' damping isn't calculated, but taken as 0.1 eV. The transitions between bands are smeared by 0.1 eV, and their lifetimes, which would smooth peaks and dips, are left out.", "A reflectance is a flat surface's at normal incidence, and the colour is that of its mirror reflection in daylight. They and ε are means over polarisations. The film is free-standing and has that mean ε, and the sunlight is AM1.5G. The sphere is far smaller than the wavelength, and a value for a range is a mean over photon energy.", "The lowest plasmon is taken as the first energy at which ε₁ rises through zero with an ε₂ under 2, or under 5 if that zero is sharp. The strongest peak of energy loss can lie far higher. Over 8 eV ε₁ often grazes zero, so the plasmon can be many eV wide, and another zero could have counted. Its energy hasn't been tested against measurement."], "values": {"unscreened_plasma_energy_of_free_electrons_eV": 1.61, "least_unscreened_plasma_energy_over_polarisations_eV": 1.07, "polarisation_of_plasmon_and_onset": "along c", "lowest_plasmon_eV": 15.08, "interband_onset_eV": null, "reflectance_percent": {"450 nm": 49, "550 nm": 56, "633 nm": 55, "650 nm": 56}, "permittivity_at_633_nm": {"ε1": 7.9, "ε2": 28}, "interband_ε2": {"0.5 eV": 31, "0.75 eV": 32, "1 eV": 29, "1.25 eV": 29, "1.5 eV": 26, "2 eV": 28, "3 eV": 16, "5 eV": 11}, "colour_CIELAB": {"L*": 79, "a*": -3, "b*": 5, "C*": 6}, "sunlight_absorbed_by_an_opaque_piece_percent": 45, "daylight_through_a_10_nm_film_percent": 17, "width_of_hyperbolic_range_eV": 0.0, "absorption_of_a_small_sphere_in_water_um2_per_um3": {"400 to 700 nm": 12, "700 to 1350 nm": 3.3}, "mean_interband_ε2_from_800_to_2500_nm": 29}, "structure": {"cell": {"a": 7.177, "c": 7.043}, "sites": [["Zr", "3j", 0.0201, 0.4102, 0], ["Zr", "3k", 0.4137, 0.0252, 0.5], ["Pd", "1a", 0, 0, 0], ["Pd", "1b", 0, 0, 0.5], ["Pd", "2h", "1/3", "2/3", 0.2827], ["Pt", "2i", "2/3", "1/3", 0.2176], ["Ga", "6l", 0.0037, 0.7355, 0.25]], "relaxed_in": "r²SCAN", "starting_structure": "a guess, made by putting other elements into another crystal's structure, and relaxing or resizing it with learned potentials"}, "ground_state": {"method": "r²SCAN", "program": "dft", "energy_above_hull_meV_per_atom": 4, "magnetic_order": "none"}, "notes_on_the_results": {"notes": ["The free electrons' plasma energy is 1.61 eV (1.1 across c and 2.4 along c). The plasmon is given for light polarised along c, where the crystal conducts best. That polarisation's ε₁ first rises through zero at 0.68 eV, but with an ε₂ of 27 that is too damped to count as a plasmon. The lowest zero that is sharp, or has little loss, is the plasmon at 15.08 eV.", "For light polarised along c, the ε₂ of the transitions between bands is already over 1 at 0.3 eV, the lowest energy that is looked at, so no onset is given. A clear window, in which it stays under 1 just above the plasmon, is looked for only where the plasmon lies under 5 eV.", "At 633 nm, depending on the polarisation, it reflects 57% across c and 53% along c, a contrast of 4 points.", "The absorption of a small sphere of it in water has no strong, clear peak between 0.5 and 5 eV, but rises to 47 μm² per μm³ by 5 eV. The sphere's plasmon needs ε₁ near −3.5 and a small ε₂.", "From 0.3 eV, the lowest energy that is looked at, to 0.68 eV, ε₁ is negative for one polarisation and positive for another, and that is the widest of several such stretches. But to count as hyperbolic it has to be larger in size than ε₂ in both, and no such range is 0.05 eV wide. Within that stretch it comes nearest at 0.52 eV, where ε is 45 + 23i across c and −19 + 50i along c."]}, "run_times": {"this_property": ["r²SCAN single point with independent-particle optics (18 atoms, 6×6×6 k-mesh, 283 bands, k·p interpolation between the k-points): 3.2 min on 4 vCPUs (AMD EPYC)."]}}